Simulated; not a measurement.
{"formula": "Zn3Mn2O7", "space_group": "Cmc2_1", "property": "electric field gradients and quadrupole couplings", "method": {"name": "r²SCAN+U (U = 1.7 eV on Mn)", "program": "dft", "known_error": "In our tests on 74 crystals, none a known magnet or with a U, 83 quadrupole couplings lay typically 10% from the measured ones, but small ones can be far off, and in four salts with nearly degenerate d orbitals Fe's Mössbauer splittings were mostly 1.6 to 3 times too large."}, "notes": ["The gradients are for atoms at rest. Vzz is the tensor's principal value of largest size. A coupling is the size of eQVzz/h, for the isotope's tabulated quadrupole moment Q (Stone, IAEA, INDC(NDS)-0833, 2021). A site's number counts its element's sites in the structure's order.", "The gradients are those of the magnetic state, whose order, uneven filling of the orbitals or slight distortion can give a site a gradient or an asymmetry that the structure's symmetry forbids. Where it makes a site's atoms differ, the largest is given. An NQR line leaves out the hyperfine field of that order, which would split it.", "The remaining notes are on the crystal's structure and ground state.", "In our tests on oxides, the gap in r²SCAN with a U missed measured ones by 0.5 eV on average, and was about as often too wide as too narrow.", "r²SCAN+U can choose the wrong magnetic order, or give one to a crystal that really has none."], "caution": "Some of these results are doubtful; see the notes after them.", "structure": {"cell": {"a": 17.787, "b": 5.039, "c": 5.121}, "sites": [["Zn", "4a", 0, 0.2462, 0], ["Zn", "8b", 0.1976, 0.2408, 0.1025], ["Mn", "8b", 0.1024, 0.2495, 0.545], ["O", "4a", 0, 0.3704, 0.6108], ["O", "8b", 0.0764, 0.0675, 0.2305], ["O", "8b", 0.132, 0.4373, 0.8502], ["O", "8b", 0.202, 0.1371, 0.4875]], "relaxed_in": "r²SCAN+U (U = 1.7 eV on Mn)", "starting_structure": "a calculated one from the Materials Project"}, "values": {"sites": {"Zn1": {"Vzz_1e21_V_per_m2": -4.69, "asymmetry": 0.1, "isotope": "67Zn", "quadrupole_coupling_size_MHz": 13.8, "highest_NQR_line_MHz": 4.14}, "Zn2": {"Vzz_1e21_V_per_m2": -2.63, "asymmetry": 0.45, "isotope": "67Zn", "quadrupole_coupling_size_MHz": 7.77, "highest_NQR_line_MHz": 2.25}, "Mn": {"Vzz_1e21_V_per_m2": 1.54, "asymmetry": 0.42, "Vzz_axis": "at 69° to its shortest bond (to O)", "isotope": "55Mn", "quadrupole_coupling_size_MHz": 12.3, "highest_NQR_line_MHz": 3.56}, "O1": {"Vzz_1e21_V_per_m2": 5.94, "asymmetry": 0.5, "isotope": "17O", "quadrupole_coupling_size_MHz": 3.68, "highest_NQR_line_MHz": 1.06}, "O2": {"Vzz_1e21_V_per_m2": 7.96, "asymmetry": 0.94, "isotope": "17O", "quadrupole_coupling_size_MHz": 4.93, "highest_NQR_line_MHz": 1.32}, "O3": {"Vzz_1e21_V_per_m2": 7.5, "asymmetry": 0.97, "isotope": "17O", "quadrupole_coupling_size_MHz": 4.64, "highest_NQR_line_MHz": 1.23}, "O4": {"Vzz_1e21_V_per_m2": 6.72, "asymmetry": 0.45, "isotope": "17O", "quadrupole_coupling_size_MHz": 4.16, "highest_NQR_line_MHz": 1.2}}}, "ground_state": {"method": "r²SCAN+U", "program": "dft", "energy_above_hull_meV_per_atom": 80, "magnetic_order": "ferromagnetic"}, "notes_on_the_results": {"notes": ["By Löwdin's projections, Mn's d orbitals hold 4.96 electrons, and dxy + dx²−y² − (dxz + dyz)/2 − dz² is 0.00, with z along the axis of Vzz. These counts move charge from anions to cations, so they compare only between sites with like neighbours, and to about 0.03 electron. A positive imbalance makes Vzz more positive, but uneven p orbitals, which aren't counted, often outweigh it.", "Where the asymmetry is near 1, Vzz's sign and axis say little."]}, "run_times": {"this_property": ["r²SCAN+U single point with electric field gradients (24 atoms, 192 k-points, spin-polarised): 56 s on 16 vCPUs (AMD EPYC).", "r²SCAN+U single point (24 atoms, 192 k-points, spin-polarised): 58 s on 16 vCPUs (AMD EPYC).", "Together these used 30 vCPU-minutes."]}}